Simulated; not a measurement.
{"formula": "MnSO4", "space_group": "Cmcm", "property": "surface energy and band edges", "of": {"face": "(0 0 1)", "termination": "half a plane of Mn, with O at 0.48 Å beneath it as cut"}, "method": {"name": "r²SCAN+U (U = 1.7 eV on Mn) on a slab, with HSE06 for the band edges that are marked so", "program": "dft", "known_error": "Magnets with a gap are untested, and on ten faces of other crystals ionisation energies were on average 0.8 eV too low in r²SCAN and 0.4 eV off in HSE06, and up to 1.7 and 1.1 too low. No slab in those tests had a U."}, "notes": ["The slab was started in the crystal's magnetic order, and no other was tried at the face.", "The band edges are the crystal's own, and leave out the face's states in the gap.", "The moments are sizes, for each element's outermost atoms, however deep those lie. Each is within a sphere whose radius is about 0.4 of its atom's shortest bond, so a change in that bond at the face changes the value by that alone.", "The cut leaves half of one plane on each side, and a face that ends in a whole plane can have very different values.", "The cut breaks 14.1 Mn–O (2.11 to 2.24 Å) bonds per nm², for the two new faces together.", "With a U, the d or f electrons at a face may have several states, and no other was sought.", "The slab is bare and stoichiometric. A learned potential (PET-OMat) chose its cut and starting positions, from which r²SCAN+U relaxed it, with its middle held. A reconstruction may have been missed.", "The remaining notes are on the crystal's structure and ground state.", "In our tests on oxides of divalent Mn or Ni, the gap in r²SCAN with a U was mostly too narrow, by up to 1.8 eV.", "r²SCAN+U can choose the wrong magnetic order, or give one to a crystal that really has none."], "caution": "The crystal's structure or ground state is in some doubt; see the notes after the results.", "structure": {"cell": {"a": 5.285, "b": 8.078, "c": 6.826}, "sites": [["Mn", "4a", 0, 0, 0], ["S", "4c", 0, 0.3536, 0.25], ["O", "8f", 0, 0.2544, 0.0709], ["O", "8g", 0.2302, 0.4622, 0.25]], "relaxed_in": "r²SCAN+U (U = 1.7 eV on Mn)", "starting_structure": "a measured one from the Crystallography Open Database", "slab": {"atoms": 72, "thickness_A": 20.5, "surface_cell": {"a": 4.83, "b": 8.9, "gamma": 96.2}}}, "values": {"surface_energy_J_per_m2": 0.72, "ionisation_energy_eV": 5.89, "electron_affinity_eV": 1.04, "ionisation_energy_hse06_eV": 6.59, "electron_affinity_hse06_eV": 0.62, "gap_at_face_eV": 3.47, "empty_surface_states_below_conduction_bottom_eV": 1.38, "tensile_surface_stress_averaged_over_directions_N_per_m": -0.3, "outer_atoms_move_out_from_slab_middle_A": {"Mn": -0.44}, "moment_within_spheres_of_topmost_atoms_μB": {"Mn": 4.08}, "their_moment_within_spheres_in_the_crystal_μB": {"Mn": 4.25}}, "ground_state": {"method": "r²SCAN+U", "program": "dft", "energy_above_hull_meV_per_atom": 0, "magnetic_order": "antiferromagnetic"}, "notes_on_the_results": {"notes": ["The remaining notes are on the crystal's structure and ground state.", "In rougher runs, whose k-points may differ, another magnetic order has nearly the lowest one's energy, and a gap in r²SCAN+U that is about 0.6 eV narrower."]}, "run_times": {"this_property": ["The learned potential PET-OMat, first guess at the structure, which DFT may not use (12 atoms): 12 s on 4 vCPUs (AMD EPYC).", "The learned potential PET-OMat, screening and relaxations of candidate slabs, 3 runs (at most 96 atoms): from 2.0 min (1 face) to 10 min (13 faces) on 16 vCPUs (AMD EPYC), summing to 14 min.", "r²SCAN+U relaxation in a fixed cell, 8 runs (spin-polarised, cell with vacuum): from 33 s (36 atoms, 12 k-points, 5 steps) to 1.8 min (60 atoms, 12 k-points, 7 steps) on 16 vCPUs (AMD EPYC), summing to 8.8 min.", "r²SCAN+U single point, 13 runs (spin-polarised): from 13 s (24 atoms, 60 k-points) to 66 s (60 atoms, 15 k-points, cell with vacuum) on 16 vCPUs (AMD EPYC), summing to 7.0 min.", "r²SCAN+U single point, 2 runs (12 atoms, spin-polarised): 17 s (90 k-points) and 20 s (80 k-points) on 4 vCPUs (AMD EPYC).", "r²SCAN+U single point with band energies, 4 runs (spin-polarised, cell with vacuum): from 88 s (72 atoms, 8 k-points, bands at 18 k-points) to 2.6 min (60 atoms, 15 k-points, bands at 29 k-points) on 16 vCPUs (AMD EPYC), summing to 7.9 min.", "r²SCAN+U single point with band energies, 2 runs (12 atoms, bands at 1 k-point, spin-polarised): 13 s (48 k-points) and 13 s (63 k-points) on 4 vCPUs (AMD EPYC).", "HSE06 single point with band energies (12 atoms, 48 k-points, bands at 4 k-points, spin-polarised): 27 s on 16 vCPUs (AMD EPYC).", "HSE06 single point, 4 runs (6 k-points, spin-polarised, cell with vacuum): from 11 min (36 atoms) to 30 min (48 atoms) on 16 vCPUs (AMD EPYC), summing to 80 min.", "Together these used 32 vCPU-hours.", "These runs were for 4 cuts of its faces together."]}}